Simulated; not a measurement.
{"formula": "NaWF6", "space_group": "C2/m", "property": "band gap and magnetic moments under pressure", "method": {"name": "r²SCAN+U (U = 3 eV on W), from cells of slightly less and more volume with the shape and atoms relaxed, at 0 K", "program": "dft", "known_error": "In our tests of r²SCAN on nine mostly stiff crystals without moments, the gap's dE/d ln V was on average 1.0 eV from the measured one and its dE/dP 7 meV per GPa, though a soft crystal's error per GPa can be many times that, and those tests say nothing of a magnet's slopes."}, "notes": ["The slopes leave out spin–orbit coupling, which can change them.", "The remaining notes are on the crystal's structure and ground state.", "The gap in r²SCAN+U may be too narrow, but a U on Mo or W can also open a gap in a crystal that is really a metal.", "The magnetic orders were compared without spin–orbit coupling, which is strong on W, and can change which is lowest.", "r²SCAN+U can choose the wrong magnetic order, or give one to a crystal that really has none.", "A U can give moments to a compound with one d electron that really has none, as it does the metal SrVO₃, and VO₂, whose ions really pair.", "With a U, an order of the d orbitals can distort a crystal far more than it really does."], "caution": "Some of these results are doubtful; see the notes after them.", "structure": {"cell": {"a": 9.595, "b": 6, "c": 5.571, "beta": 122.66}, "sites": [["Na", "2a", 0, 0, 0], ["W", "2d", 0, 0.5, 0.5], ["F", "4i", 0.2698, 0, 0.362], ["F", "8j", 0.0479, 0.2701, 0.7679]], "relaxed_in": "r²SCAN+U (U = 3 eV on W)", "starting_structure": "a calculated one, made by putting other elements into a structure from the Materials Project or the Crystallography Open Database and relaxing it with the learned potential PET-OMat"}, "values": {"gap_slope_with_pressure_meV_per_GPa": 67.5, "gap_slope_with_log_volume_eV": -0.39, "least_direct_gap_slope_with_log_volume_eV": -0.18, "log_moment_slope_with_log_volume": -0.01, "hydrostatic_bulk_modulus_GPa": 5.7}, "ground_state": {"method": "r²SCAN+U", "program": "dft", "energy_above_hull_meV_per_atom": 0, "band_gap_eV": 2.05, "band_gap_with_spin_orbit_eV": 1.92, "magnetic_order": "ferromagnetic", "kind_of_order_is_decided_in_this_method": false}, "notes_on_the_results": {"notes": ["With 2% less and more volume (steps of 0.02 in ln V), and the shape and atoms relaxed, in the same magnetic order, the pressure changes by +0.12 and −0.11 GPa, which is a bulk modulus of 5.7 GPa. Each 1% of volume changes a by 0.55%, b by −0.01% and c by 0.57%, and the angles too.", "The r²SCAN+U gap changes by +7 meV when squeezed and by −8 meV when stretched, so dE/d ln V is −0.39 eV and dE/dP is 67.5 meV per GPa.", "The least direct gap changes by +3 meV when squeezed and by −4 meV when stretched, so its dE/d ln V is −0.18 eV and its dE/dP is 31.9 meV per GPa.", "The integral of the spin density's size, which is 0.13 μB per atom, changes by +0.02% when squeezed and by −0.01% when stretched, so d ln m/d ln V is −0.01. The net moment doesn't change.", "Its elastic constants didn't settle whether the structure is mechanically stable, and these results are for it with its symmetry kept.", "A slope of under 1 eV in the volume is within the method's error, so even its sign is unsure.", "The remaining notes are on the crystal's structure and ground state.", "The crystal's relaxation moved far from the starting structure.", "The crystal's relaxation began in space group Fm-3m with 8 atoms in the primitive cell, and didn't keep that symmetry.", "The magnetic order is undecided, since the lowest states are too close to rank with confidence."]}, "run_times": {"this_property": ["r²SCAN+U relaxation in a fixed cell, 7 runs (8 atoms, 288 k-points, spin-polarised): from 10 s (1 step) to 60 s (5 steps) on 16 vCPUs (Intel Xeon), summing to 3.8 min.", "r²SCAN+U single point with band energies, 3 runs (8 atoms, 288 k-points, spin-polarised): from 16 s to 18 s (both of those: bands at 64 k-points) on 16 vCPUs (Intel Xeon), summing to 51 s.", "Together these used 75 vCPU-minutes."]}}